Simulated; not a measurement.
{"formula": "Ni(SCN)2", "space_group": "C2/m", "property": "band gap", "method": {"name": "HSE06, without phonons or spin–orbit coupling", "program": "dft", "known_error": "In our tests on 44 magnetic insulators of 3d metals, HSE06 missed the measured gap, mostly an edge of absorption, by 0.7 eV on average, and was usually too wide."}, "notes": ["Whether the gap is direct is judged in the zone of the magnetic cell, which is twice as large as the crystal's primitive cell and folds its bands.", "HSE06 can open a false gap in a magnetic chalcogenide, pnictide or intermetallic compound of V, Cr, Fe, Co or Ni that is really a metal, or make a real gap far too wide: in one of our tests three times the measured one.", "Excitations within a partly filled d shell can absorb light far below this gap.", "The remaining notes are on the crystal's structure and ground state.", "r²SCAN+rVV10 can choose the wrong magnetic order, or give one to a crystal that really has none."], "structure": {"cell": {"a": 10.399, "b": 3.607, "c": 6.087, "beta": 106.73}, "sites": [["Ni", "2a", 0, 0, 0], ["C", "4i", 0.2347, 0, 0.7869], ["N", "4i", 0.1327, 0, 0.8304], ["S", "4i", 0.3812, 0, 0.7349]], "relaxed_in": "r²SCAN+rVV10", "starting_structure": "a measured one from the Crystallography Open Database"}, "values": {"band_gap_eV": 2.95, "gap_type": "indirect", "least_direct_gap_eV": 3.18}, "measured": ["Measured: band gap 2.5 eV (powder, diffuse reflectance)."], "ground_state": {"method": "r²SCAN+rVV10", "program": "dft", "energy_above_hull_meV_per_atom": 313, "band_gap_eV": 1.48, "magnetic_order": "antiferromagnetic"}, "run_times": {"this_property": ["HSE06 single point with band energies (14 atoms, 36 k-points, bands at 7 k-points, spin-polarised): 26 s on 16 vCPUs (AMD EPYC)."]}}